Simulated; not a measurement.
{"formula": "CdZnGa4S8", "space_group": "P-4", "property": "electric field gradients and quadrupole couplings", "method": {"name": "r²SCAN", "program": "dft", "known_error": "In our tests on 74 crystals, 83 quadrupole couplings of various elements lay typically 10% from the measured ones, and within 25% four times in five, though small ones can be far off."}, "notes": ["The gradients are for atoms at rest. Vzz is the tensor's principal value of largest size. A coupling is the size of eQVzz/h, for the isotope's tabulated quadrupole moment Q (Stone, IAEA, INDC(NDS)-0833, 2021). A site's number counts its element's sites in the structure's order.", "The remaining notes are on the crystal's structure and ground state.", "The gap in r²SCAN is typically 20 to 30% too narrow, by our tests."], "caution": "Some of these results are doubtful; see the notes after them.", "structure": {"cell": {"a": 5.443, "c": 10.344}, "sites": [["Cd", "1a", 0, 0, 0], ["Zn", "1d", 0.5, 0.5, 0.5], ["Ga", "1b", 0, 0, 0.5], ["Ga", "1c", 0.5, 0.5, 0], ["Ga", "2g", 0, 0.5, 0.2545], ["S", "4h", 0.2443, 0.2434, 0.3729], ["S", "4h", 0.2665, 0.2701, 0.8617]], "relaxed_in": "r²SCAN", "starting_structure": "a calculated one from the Materials Project"}, "values": {"sites": {"Cd": {"Vzz_1e21_V_per_m2": 1.99, "asymmetry": 0.0}, "Zn": {"Vzz_1e21_V_per_m2": 1.93, "asymmetry": 0.0, "isotope": "67Zn", "quadrupole_coupling_size_MHz": 5.7, "highest_NQR_line_MHz": 1.71}, "Ga1": {"Vzz_1e21_V_per_m2": 1.06, "asymmetry": 0.0, "Vzz_axis": "along c", "isotope": "69Ga", "quadrupole_coupling_size_MHz": 4.37, "highest_NQR_line_MHz": 2.18}, "Ga2": {"Vzz_1e21_V_per_m2": -1.75, "asymmetry": 0.0, "Vzz_axis": "along c", "isotope": "69Ga", "quadrupole_coupling_size_MHz": 7.26, "highest_NQR_line_MHz": 3.63}, "Ga3": {"Vzz_1e21_V_per_m2": -0.91, "asymmetry": 0.56, "Vzz_axis": "at right angles to c", "isotope": "69Ga", "quadrupole_coupling_size_MHz": 3.74, "highest_NQR_line_MHz": 1.97}, "S1": {"Vzz_1e21_V_per_m2": -10.3, "asymmetry": 0.39, "isotope": "33S", "quadrupole_coupling_size_MHz": 17.4, "highest_NQR_line_MHz": 8.9}, "S2": {"Vzz_1e21_V_per_m2": -8.76, "asymmetry": 0.81, "isotope": "33S", "quadrupole_coupling_size_MHz": 14.7, "highest_NQR_line_MHz": 8.11}}}, "ground_state": {"method": "r²SCAN", "program": "dft", "energy_above_hull_meV_per_atom": 7, "magnetic_order": "none"}, "notes_on_the_results": {"notes": ["By Löwdin's projections, Ga1's p orbital along the axis of Vzz holds 0.53 electrons, and the two across it 0.57 each on average; Ga2's p orbital along the axis of Vzz holds 0.56 electrons, and the two across it 0.56 each on average; Ga3's p orbital along the axis of Vzz holds 0.57 electrons, and the two across it 0.57 each on average. These counts move charge from anions to cations, so they compare only between sites with like neighbours, and to about 0.03 electron. In our tests an imbalance of under 0.2 electron followed the gradient poorly.", "Where the asymmetry is near 1, Vzz's sign and axis say little."]}, "run_times": {"this_property": ["r²SCAN single point with electric field gradients (14 atoms, 128 k-points): 32 s on 4 vCPUs (Intel Xeon).", "r²SCAN single point (14 atoms, 128 k-points): 45 s on 4 vCPUs (Intel Xeon).", "Together these used 5.1 vCPU-minutes."]}}